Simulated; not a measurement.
{"formula": "Rb2SmTmS4", "space_group": "P2/m", "property": "refractive index and optical absorption", "method": {"name": "r²SCAN+rVV10 by independent particles, moved to HSE06's gap, without excitons, local fields, phonons or spin–orbit coupling", "program": "our DFT code", "known_error": "We have no test with 4f electrons held in the core, and in our tests on 54 other crystals with direct gaps over 1.2 eV, it missed the refractive index measured below the gap by 3% on average."}, "notes": ["The 4f electrons of Sm and Tm are held in the core, so every transition from or to them is missing, and the real crystal can absorb light below these onsets.", "The onsets share the error of HSE06's gap. In our tests on six semiconductors with 4f electrons in the core, HSE06's gap was narrower than the measured one, mostly an edge of absorption, by 0.35 eV on average and by up to 0.6.", "The remaining notes are on the crystal's structure and ground state.", "Sm and Tm are calculated as trivalent, with their 4f electrons held in the core, so those moments and levels are left out. Their PAW files are pslibrary's, regenerated with an added f projector that was set by agreement with VASP.", "Sm's empty 4f level may really lie below the conduction band, and narrow the gap. Tm's empty 4f level may really lie below the conduction band, and narrow the gap.", "The gap in r²SCAN+rVV10 is usually too narrow, unless a real 4f level lies inside it."], "values": {"refractive_index_at_long_wavelengths": 2.16, "electronic_permittivity": 4.65, "refractive_index_at_589_nm": 2.26, "refractive_index_at_589_nm_by_polarisation": {"perpendicular to the ab plane": 2.18, "along b": 2.29, "along a": 2.3}, "birefringence_at_long_wavelengths": 0.092, "birefringence_at_589_nm": 0.117, "abbe_number": 15, "onset_of_direct_absorption_at_1_per_μm_eV": 3.69, "onset_above_band_gap_eV": 0.54, "onset_of_direct_absorption_at_10_per_μm_eV": 3.85, "direct_absorption_at_589_nm_per_μm": 0, "efficiency_of_an_ideal_solar_cell_0.5_μm_thick_by_direct_absorption_percent": 0.8}, "structure": {"cell": {"a": 7.027, "b": 4.054, "c": 7.965, "beta": 107.08}, "sites": [["Rb", "1a", 0, 0, 0], ["Rb", "1e", 0.5, 0.5, 0], ["Sm", "1f", 0, 0.5, 0.5], ["Tm", "1g", 0.5, 0, 0.5], ["S", "2m", 0.2402, 0, 0.696], ["S", "2n", 0.2769, 0.5, 0.3074]], "relaxed_in": "r²SCAN+rVV10", "starting_structure": "a calculated one from the Alexandria database"}, "ground_state": {"method": "r²SCAN+rVV10", "program": "our DFT code", "energy_above_hull_meV_per_atom": 5, "magnetic_order_without_4f_moments": "none"}, "notes_on_the_results": {"notes": ["Every transition is moved up by 0.60 eV, which makes the least direct gap 3.15 eV, as in HSE06. That is also its band gap.", "The transition across r²SCAN+rVV10's least direct gap, at Γ, is weak: its Kane energy 2|p|²/m is 0.05 eV, as a mean over polarisations. That is summed over the 2 transitions within about 0.03 eV of the lowest. The first transition at that point whose mean Kane energy is 1 eV or more lies 0.67 eV higher.", "Direct absorption that is under 1 per μm, but can still matter in a thick piece, begins at the least direct gap of 3.15 eV.", "Some polarisation reaches 1 per μm at 3.65 eV, and at 3.75 eV all of them do, a spread of 0.10 eV. The first polarisation lies along b and the last at 10° from c, 90° apart.", "Up to 10 eV, the mean ε₂, smoothed by 0.1 eV, has peaks of 6.1 at 4.6 eV and 7.5 at 7.1 eV.", "Sunlight (AM1.5G) offers 1.2 mA/cm² above the band gap of 3.15 eV, of which a film 500 nm thick on a mirror, with no reflection at its front, absorbs 0.3. With only the radiative loss of a perfect absorber with that gap, a film's efficiency would be 0.8%."]}, "run_times": {"this_property": ["Our DFT code, HSE06 single point with band energies (8 atoms, 50 k-points, bands at 5 k-points): 92 s on 16 vCPUs (Intel Xeon).", "Our DFT code, r²SCAN+rVV10 single point with independent-particle optics (8 atoms, 80 k-points, 82 bands, k·p interpolation between the k-points): 53 s on 4 vCPUs (Intel Xeon).", "Our DFT code, r²SCAN+rVV10 single point with independent-particle optics (8 atoms, 80 k-points, 1 k-point for the optics, 28 empty bands): 23 s on 4 vCPUs (Intel Xeon).", "Together these used 30 vCPU-minutes."]}}